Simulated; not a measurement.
{"material": "amorphous ZnSnO₃", "defect": "Mg in place of Zn", "method": "These results are calculated by density functional theory, in the hybrid HSE06 unless a key names another functional. The film is modelled by 6 periodic cells, with no surface, which were chosen from 8 for a low energy and a wide gap. First the learned potential PET-MAD-S 1.6 quenched them from the melt at about 60 K/ps, with springs to keep hot anions from pairing. r²SCAN then aged each by keeping whichever of over 100 local disturbances lowered it, and r²SCAN+rVV10 relaxed it to zero stress. Plain r²SCAN then relaxed its atoms once more. Each site is a random Zn atom of a cell. The film only relaxes about the defect, and isn't melted or annealed with it, so an impurity that was there during growth may be bonded otherwise. Our plane-wave PAW DFT code relaxed each charge at fixed volume and spin, first in r²SCAN (500 eV) from distorted starts and from the neighbouring charges' structures, and then in HSE06 (450 eV) from the best of those, at the k-point (¼, ¼, ¼), with Γ too for the band edges. Spin–orbit coupling and zero-point motion are left out. Charged cells have Kumagai and Oba's correction, and vertical levels that of Gake et al., both in our own code, with the film's dielectric constants from perturbation theory in r²SCAN, at Γ in one to three of its cells.", "known_error": "In our tests, mostly on vacancies, H and main-group guests in oxides and nitrides, a site's thermodynamic level in HSE06 moved by 0.05 eV in VASP at the same structures (root mean square), by 0.2 in a cell four times as large, and by 0.2 with 60% more starts, which moved a mean of six sites by 0.1. Most hardly moved, and a few by 1 eV or more. Those starts moved HSE06's vertical levels by 0.4 eV, and formation energies in both HSE06 and r²SCAN by 0.2, apart from two sites in Si₃N₄. Where we compared them, HSE06's gaps of such cells lay from about 1.5 eV under measured ones (SiO₂ and AlN) to about 1 over (Nb₂O₅), so whether a level near an edge is in a real film's gap isn't settled.", "check_against_measurements": "In HSE06, eleven vertical levels in amorphous oxides were 0.9 eV from measured absorption, photoemission and detrapping energies (root mean square), which misses our bar of 0.6, though an absorption also has the attraction that these leave out. The error in a change was 1.2 eV, against 2.1 for predicting none. HSE06's thermodynamic levels in two silicate glasses failed against redox potentials in melts: under 80% of pairs were in order, and changes were worse than predicting none. A melt compensates each charge and these cells don't, and the errors follow the defect's charge, by about 1 eV for each unit.", "definitions": "A level is the Fermi level at which two relaxed charges are equal in energy, whatever barrier lies between them. A vertical level keeps the atoms of its first charge, and has no attraction between electron and hole. Each method's edges are its own highest filled and lowest empty levels of the same cell with nothing added. They can be tail states, and they and the film's own traps can lie on the miscoordinated atoms that a fast quench leaves. U is the level at which a charge gains an electron less that at which it loses one. It is given only at sites where every carrier is on or beside the defect, and the spin on the Mg changes in both steps with no bond between anions made or broken, so its mean needn't be the difference of the mean levels. A carrier counts as spread if under about half of it lies in a sphere of 15 atoms' volume. So small a cell can't hold a shallow, hydrogen-like state. A state with no unpaired electron is spin-restricted. Each method has its own state of each charge, which is the lowest that it found, except that one with a spread carrier has to be 0.7 eV lower to count, and one with a carrier trapped elsewhere 0.5 eV. Charges that weren't tried can be lower, as the film itself can trap further carriers. A bond is any contact within 0.45 Å of the covalent radii's sum that no third atom bridges at over 80°. Formation energies have the Fermi level at the method's own valence edge, and exchange atoms with hcp Mg and hcp Zn. They leave out what the glass itself gained, where undoing the defect shows a gain. If the Mg held all the change, its formal valence would be the charge plus 2. An atom's spin or share is that in its Voronoi cell.", "charges_tried": ["+1", "0", "−1"], "site": "3 of 6", "place_angstrom": [9.08, 5.74, -0.34], "bonds_of_the_Zn_that_was_there_in_r2scan": "O at 1.97, O at 1.98, O at 2.02, O at 2.17, O at 2.23 Å", "the_host_cells_atoms_by_number_of_bonds_in_r2scan": {"O": {"2": 1, "3": 41, "4": 21}, "Sn": {"5": 8, "6": 13}, "Zn": {"3": 1, "4": 14, "5": 4, "6": 2}}, "structure_before_relaxing_made_from_the_r2scan_host": {"lattice_angstrom": [[10.747, 0.144, -0.182], [0.147, 10.526, 0.049], [-0.184, 0.046, 11.18]], "positions_angstrom": {"O1": [6.82, 2.32, 3.03], "O2": [4.35, 3.52, 1.99], "O3": [1.56, 0.94, 6.04], "O4": [7.08, 4.97, 2.16], "O5": [7.14, 5.18, 10.19], "O6": [6.42, 7.55, 11.11], "O7": [0.71, 6.9, 3.34], "O8": [3.23, 8.12, 7.2], "O9": [0.74, 7.63, 8.94], "O10": [10.51, 2.65, 7.23], "O11": [6.97, 9.9, 4.93], "O12": [10.38, 9.88, 4.13], "O13": [8.14, 3.71, 7.45], "O14": [9.22, 7.09, 1.08], "O15": [3.57, 2.72, 4.44], "O16": [8.65, 7.45, 4.79], "O17": [3.98, 8.42, 2.37], "O18": [5.56, 3.56, 8.51], "O19": [9.0, 10.28, 1.5], "O20": [3.34, 8.8, 10.35], "O21": [5.9, 2.5, 5.88], "O22": [1.92, 6.29, 5.55], "O23": [2.6, 9.15, 4.46], "O24": [1.3, 2.21, 9.91], "O25": [6.49, 4.95, 4.73], "O26": [5.84, 9.94, 0.78], "O27": [9.66, 2.1, 3.39], "O28": [3.05, 2.8, 7.58], "O29": [10.32, 4.84, 9.75], "O30": [8.89, 2.28, 9.84], "O31": [3.14, 5.52, 3.11], "O32": [10.57, 8.87, 6.55], "O33": [1.15, 9.35, 1.92], "O34": [1.94, 5.27, 8.32], "O35": [4.54, 6.24, 0.67], "O36": [6.33, 1.92, 11.17], "O37": [4.6, 0.31, 3.54], "O38": [4.3, 4.94, 6.59], "O39": [1.01, 3.81, 4.9], "O40": [1.94, 10.29, 8.63], "O41": [1.55, 3.63, 1.38], "O42": [9.92, 10.72, 8.69], "O43": [3.38, 4.0, 10.57], "O44": [7.91, 9.71, 10.26], "O45": [10.13, 5.88, 6.5], "O46": [10.47, 9.08, 10.67], "O47": [4.6, 10.59, 6.8], "O48": [6.67, 6.29, 7.18], "O49": [10.79, 1.36, 0.62], "O50": [6.79, 7.93, 2.67], "O51": [8.1, 8.82, 7.16], "O52": [8.65, 0.95, 5.89], "O53": [4.24, 0.82, 9.42], "O54": [1.63, 6.42, 0.53], "O55": [9.17, 5.02, 3.72], "O56": [5.76, 8.98, 8.79], "O57": [9.34, 3.94, 0.85], "O58": [4.66, 6.38, 8.94], "O59": [1.47, 1.1, 3.34], "O60": [4.83, 7.46, 4.8], "O61": [6.83, 0.99, 8.24], "O62": [3.39, 1.13, 1.27], "O63": [8.62, 7.1, 9.06], "Sn64": [8.69, 1.75, 7.75], "Sn65": [4.8, 8.21, 0.55], "Sn66": [8.45, 3.46, 2.54], "Sn67": [10.47, 0.45, 2.45], "Sn68": [0.3, 7.62, 1.49], "Sn69": [7.52, 6.29, 3.62], "Sn70": [10.86, 5.73, 4.62], "Sn71": [1.47, 1.63, 7.98], "Sn72": [6.08, 0.25, 10.08], "Sn73": [10.66, 3.22, 10.93], "Sn74": [2.84, 7.24, 4.0], "Sn75": [9.73, 8.71, 8.5], "Sn76": [3.09, 5.03, 1.15], "Sn77": [2.69, 2.49, 2.64], "Sn78": [3.8, 9.54, 8.42], "Sn79": [9.28, 0.36, 10.7], "Sn80": [6.56, 6.97, 9.16], "Sn81": [8.96, 9.43, 5.39], "Sn82": [5.5, 9.03, 3.79], "Sn83": [6.33, 4.29, 6.68], "Sn84": [3.76, 4.58, 8.67], "Zn85": [6.49, 9.94, 7.06], "Zn86": [1.63, 7.0, 7.34], "Zn87": [8.45, 6.78, 6.69], "Zn88": [1.22, 9.57, 5.7], "Zn89": [3.29, 12.52, 10.73], "Zn90": [3.48, 0.83, 5.2], "Zn91": [1.49, 9.11, 10.17], "Zn92": [2.88, 10.1, 2.59], "Zn93": [0.2, 2.08, 5.11], "Zn94": [7.9, 8.67, 1.0], "Zn95": [4.91, 1.86, 7.58], "Zn96": [4.62, 6.89, 6.7], "Zn97": [2.78, 4.05, 5.71], "Zn98": [1.08, 5.97, 9.87], "Zn99": [5.31, 3.67, 3.74], "Zn100": [6.99, 3.27, 9.94], "Zn101": [7.03, 1.41, 4.76], "Zn102": [5.46, 1.4, 1.66], "Zn103": [10.04, 4.49, 7.8], "Zn104": [6.26, 5.5, 0.57], "Mg105": [9.08, 5.74, -0.34]}}, "gap_in_hse06_ev": 2.51, "gap_in_r2scan_ev": 1.28, "levels": [{"charges": "+1/0", "above_valence_edge_in_hse06_ev": 0.3, "below_conduction_edge_in_hse06_ev": 2.21, "above_valence_edge_in_r2scan_ev": -0.11, "notes_on_hse06": ["Here a carrier lies mainly on the film's atoms beyond the defect's first neighbours at charge +1, in a trap that the film has anyway or that the defect made."]}, {"charges": "0/−1", "above_valence_edge_in_hse06_ev": null, "below_conduction_edge_in_hse06_ev": null, "notes_on_hse06": ["Here there is no value, as a carrier is spread over the cell at charge −1."]}], "states_in_hse06": [{"charge": "+1", "unpaired_electrons": 1, "carriers": "some trapped elsewhere in the film", "lowest_of_the_charges_tried_at_fermi_levels": "below 0.30 eV", "formation_energy_in_r2scan_ev": -2.58, "correction_included_in_hse06_ev": 0.09, "bonds_of_the_added_Mg": "O at 1.97, O at 2.01, O at 2.06, O at 2.11, O at 2.17 Å", "atoms_with_most_spin": [{"atom": "O34", "spin": 0.85, "from_the_added_atom_angstrom": 4.7, "bonds": "Zn at 1.97, Sn at 2.08 Å"}], "other_minima": [{"uncorrected_energy_over_this_in_hse06_ev": 0.53, "unpaired_electrons": 1, "carriers": "on or beside the defect"}, {"uncorrected_energy_over_this_in_hse06_ev": 0.77, "unpaired_electrons": 1, "carriers": "on or beside the defect"}], "unpaired_electrons_tried_in_either_method": [1], "starts": {"HSE06": 3, "r²SCAN": 15}, "largest_force_ev_per_angstrom": 0.034, "relaxed_positions_of_atoms_that_moved_over_0.15_angstrom": {"Zn86": [1.39, 7.35, 7.18], "Zn88": [1.18, 9.72, 5.61], "Zn93": [0.31, 2.12, 4.98]}}, {"charge": "0", "unpaired_electrons": 0, "lowest_of_the_charges_tried_at_fermi_levels": "above 0.30 eV", "formation_energy_in_r2scan_ev": -2.69, "bonds_of_the_added_Mg": "O at 1.97, O at 2.00, O at 2.02, O at 2.13, O at 2.19 Å", "unpaired_electrons_tried_in_either_method": [0], "starts": {"HSE06": 2, "r²SCAN": 7}, "largest_force_ev_per_angstrom": 0.008}, {"charge": "−1", "unpaired_electrons": 1, "carriers": "some spread over the cell", "bonds_of_the_added_Mg": "O at 1.97, O at 2.00, O at 2.02, O at 2.13, O at 2.18 Å", "atoms_with_most_spin": [{"atom": "Sn69", "spin": 0.03, "from_the_added_atom_angstrom": 4.3, "bonds": "O at 2.00, O at 2.01, O at 2.02, O at 2.03, O at 2.08 Å"}], "unpaired_electrons_tried_in_either_method": [1], "starts": {"HSE06": 2, "r²SCAN": 11}, "largest_force_ev_per_angstrom": 0.01}]}